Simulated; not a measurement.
{"formula": "CeAuGe", "space_group": "P6_3/mmc", "property": "a calculation that gave no result", "of": {"calculation": "magnetocrystalline anisotropy", "settings": {"functional": "r2SCAN", "self-consistent": false}}, "method": {"name": "magnetocrystalline anisotropy, for the crystal as relaxed in r²SCAN", "program": "dft"}, "notes": ["The remaining notes are on the crystal's structure and ground state.", "A measured crystal that otherwise matches it is reported with a distortion to a lower symmetry, which the calculated one lacks.", "r²SCAN leaves the 4f electron of trivalent Ce at the Fermi level, which can make an insulator a metal. A partly filled 4f shell has several states in r²SCAN, and a calculation can end in one that is up to 0.1 eV per atom above the lowest.", "r²SCAN can give a metal moments that are too large, or that the real one lacks, and can choose the wrong order."], "caution": "The crystal's structure or ground state is in some doubt; see the notes after the results.", "structure": {"cell": {"a": 4.457, "c": 8.139}, "sites": [["Ce", "2a", 0, 0, 0], ["Au", "2c", "1/3", "2/3", 0.25], ["Ge", "2d", "1/3", "2/3", 0.75]], "relaxed_in": "r²SCAN", "starting_structure": "a calculated one from the Materials Project"}, "ground_state": {"method": "r²SCAN", "program": "dft", "energy_above_hull_meV_per_atom": 5, "magnetic_order": "ferromagnetic", "kind_of_order_is_decided_in_this_method": false}, "notes_on_the_results": {"notes": ["The anisotropy is not settled, since the spins' response to spin–orbit coupling could not be solved.", "The remaining notes are on the crystal's structure and ground state.", "The crystal's relaxation began in space group Pnma with 12 atoms in the primitive cell, and ended within 0.03 Å of the higher symmetry of space group P6_3/mmc.", "The crystal lies 5 meV per atom above another structure of this formula, a measured one (COD 1510083) in space group P6_3mc.", "The magnetic order is undecided, since the lowest states are too close to rank with confidence."]}, "run_times": {"this_calculation": ["r²SCAN single point with force-theorem magnetic anisotropy, stopped by an error (12 atoms, 180 k-points, spin-polarised): 2.0 min on 16 vCPUs (AMD EPYC)."]}}